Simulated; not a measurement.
{"formula": "C18H13BrO2S", "space_group": "P2_1", "property": "electric field gradients and quadrupole couplings", "method": {"name": "r²SCAN+rVV10", "program": "dft", "known_error": "In our tests on 74 crystals, 83 quadrupole couplings of various elements lay typically 10% from the measured ones, and within 25% four times in five, though small ones can be far off."}, "notes": ["The gradients are for atoms at rest. Vzz is the tensor's principal value of largest size. A coupling is the size of eQVzz/h, for the isotope's tabulated quadrupole moment Q (Stone, IAEA, INDC(NDS)-0833, 2021). A site's number counts its element's sites in the structure's order.", "Our tests had no ²H. Where water or a CH₃, NH₃ or NH₄ group turns, a measured coupling is an average, and can be far smaller.", "The remaining notes are on the crystal's structure and ground state.", "In a crystal of molecules, the gap in r²SCAN+rVV10 was typically 35 to 45% narrower than by G₀W₀ in our tests."], "caution": "Some of these results are doubtful; see the notes after them.", "values": {"sites": {"C1": {"Vzz_1e21_V_per_m2": 1.5, "asymmetry": 0.11}, "C2": {"Vzz_1e21_V_per_m2": 2.75, "asymmetry": 0.29}, "C3": {"Vzz_1e21_V_per_m2": -3.55, "asymmetry": 0.03}, "C4": {"Vzz_1e21_V_per_m2": 3.07, "asymmetry": 0.06}, "C5": {"Vzz_1e21_V_per_m2": 2.8, "asymmetry": 0.28}, "C6": {"Vzz_1e21_V_per_m2": 1.9, "asymmetry": 0.54}, "C7": {"Vzz_1e21_V_per_m2": 4.94, "asymmetry": 0.06}, "C8": {"Vzz_1e21_V_per_m2": -2.87, "asymmetry": 0.88}, "C9": {"Vzz_1e21_V_per_m2": -2.45, "asymmetry": 0.42}, "C10": {"Vzz_1e21_V_per_m2": 2.34, "asymmetry": 0.45}, "C11": {"Vzz_1e21_V_per_m2": 2.48, "asymmetry": 0.07}, "C12": {"Vzz_1e21_V_per_m2": 2.47, "asymmetry": 0.29}, "C13": {"Vzz_1e21_V_per_m2": 2.24, "asymmetry": 0.5}, "C14": {"Vzz_1e21_V_per_m2": -1.62, "asymmetry": 0.93}, "C15": {"Vzz_1e21_V_per_m2": 3.08, "asymmetry": 0.2}, "C16": {"Vzz_1e21_V_per_m2": 2.96, "asymmetry": 0.25}, "C17": {"Vzz_1e21_V_per_m2": 3.91, "asymmetry": 0.31}, "C18": {"Vzz_1e21_V_per_m2": 4.0, "asymmetry": 0.25}, "H1": {"Vzz_1e21_V_per_m2": 2.62, "asymmetry": 0.1, "isotope": "2H", "quadrupole_coupling_size_MHz": 0.181, "highest_NQR_line_MHz": 0.14}, "H2": {"Vzz_1e21_V_per_m2": 2.87, "asymmetry": 0.06, "isotope": "2H", "quadrupole_coupling_size_MHz": 0.198, "highest_NQR_line_MHz": 0.152}, "H3": {"Vzz_1e21_V_per_m2": 2.88, "asymmetry": 0.07, "isotope": "2H", "quadrupole_coupling_size_MHz": 0.199, "highest_NQR_line_MHz": 0.153}, "H4": {"Vzz_1e21_V_per_m2": 2.87, "asymmetry": 0.07, "isotope": "2H", "quadrupole_coupling_size_MHz": 0.198, "highest_NQR_line_MHz": 0.152}, "H5": {"Vzz_1e21_V_per_m2": 2.91, "asymmetry": 0.1, "isotope": "2H", "quadrupole_coupling_size_MHz": 0.201, "highest_NQR_line_MHz": 0.156}, "H6": {"Vzz_1e21_V_per_m2": 2.89, "asymmetry": 0.09, "isotope": "2H", "quadrupole_coupling_size_MHz": 0.2, "highest_NQR_line_MHz": 0.155}, "H7": {"Vzz_1e21_V_per_m2": 2.79, "asymmetry": 0.08, "isotope": "2H", "quadrupole_coupling_size_MHz": 0.193, "highest_NQR_line_MHz": 0.149}, "H8": {"Vzz_1e21_V_per_m2": 2.84, "asymmetry": 0.07, "isotope": "2H", "quadrupole_coupling_size_MHz": 0.196, "highest_NQR_line_MHz": 0.151}, "H9": {"Vzz_1e21_V_per_m2": 2.85, "asymmetry": 0.07, "isotope": "2H", "quadrupole_coupling_size_MHz": 0.197, "highest_NQR_line_MHz": 0.151}, "H10": {"Vzz_1e21_V_per_m2": 2.76, "asymmetry": 0.07, "isotope": "2H", "quadrupole_coupling_size_MHz": 0.191, "highest_NQR_line_MHz": 0.146}, "H11": {"Vzz_1e21_V_per_m2": 2.77, "asymmetry": 0.03, "isotope": "2H", "quadrupole_coupling_size_MHz": 0.192, "highest_NQR_line_MHz": 0.145}, "H12": {"Vzz_1e21_V_per_m2": 2.82, "asymmetry": 0.07, "isotope": "2H", "quadrupole_coupling_size_MHz": 0.195, "highest_NQR_line_MHz": 0.149}, "H13": {"Vzz_1e21_V_per_m2": 2.84, "asymmetry": 0.07, "isotope": "2H", "quadrupole_coupling_size_MHz": 0.196, "highest_NQR_line_MHz": 0.15}, "O1": {"Vzz_1e21_V_per_m2": 16.6, "asymmetry": 0.65, "isotope": "17O", "quadrupole_coupling_size_MHz": 10.3, "highest_NQR_line_MHz": 2.87}, "O2": {"Vzz_1e21_V_per_m2": -16.2, "asymmetry": 0.02, "isotope": "17O", "quadrupole_coupling_size_MHz": 10.0, "highest_NQR_line_MHz": 3.01}, "S": {"Vzz_1e21_V_per_m2": 15.9, "asymmetry": 0.49, "isotope": "33S", "quadrupole_coupling_size_MHz": 26.7, "highest_NQR_line_MHz": 13.9}, "Br": {"Vzz_1e21_V_per_m2": 76.3, "asymmetry": 0.11, "Vzz_axis": "towards a neighbouring C", "isotope": "79Br", "quadrupole_coupling_size_MHz": 570, "highest_NQR_line_MHz": 285}}}, "structure": {"cell": {"a": 3.873, "b": 11.018, "c": 16.803, "beta": 91.17}, "sites": [["C", "2a", 0.0207, 0, 0.3698], ["C", "2a", 0.042, 0.0365, 0.5147], ["C", "2a", 0.0874, 0.9241, 0.3065], ["C", "2a", 0.1245, 0.9656, 0.4475], ["C", "2a", 0.131, 0.0001, 0.5901], ["C", "2a", 0.1765, 0.0432, 0.0052], ["C", "2a", 0.1951, 0.5563, 0.786], ["C", "2a", 0.2304, 0.0293, 0.9229], ["C", "2a", 0.2685, 0.9404, 0.0464], ["C", "2a", 0.2749, 0.8151, 0.3186], ["C", "2a", 0.3089, 0.8549, 0.4602], ["C", "2a", 0.3205, 0.8913, 0.6037], ["C", "2a", 0.3442, 0.9064, 0.7516], ["C", "2a", 0.3647, 0.9175, 0.9017], ["C", "2a", 0.3841, 0.7822, 0.3933], ["C", "2a", 0.4083, 0.8217, 0.5382], ["C", "2a", 0.4297, 0.853, 0.6824], ["C", "2a", 0.4652, 0.8574, 0.8278], ["H", "2a", 0.0276, 0.634, 0.7737], ["H", "2a", 0.0565, 0.0556, 0.6402], ["H", "2a", 0.0995, 0.6203, 0.4945], ["H", "2a", 0.0774, 0.1249, 0.0321], ["H", "2a", 0.1234, 0.5835, 0.6384], ["H", "2a", 0.175, 0.9843, 0.7524], ["H", "2a", 0.263, 0.5541, 0.849], ["H", "2a", 0.2474, 0.9241, 0.1096], ["H", "2a", 0.3328, 0.7597, 0.2672], ["H", "2a", 0.4297, 0.5622, 0.7514], ["H", "2a", 0.4031, 0.2736, 0.3141], ["H", "2a", 0.4407, 0.2394, 0.4528], ["H", "2a", 0.4698, 0.1992, 0.5978], ["O", "2a", 0.0167, 0.4446, 0.7695], ["O", "2a", 0.359, 0.2638, 0.1672], ["S", "2a", 0.4242, 0.8302, 0.9863], ["Br", "2a", 0.1364, 0.1616, 0.8542]], "relaxed_in": "r²SCAN+rVV10", "starting_structure": "a measured one from the Crystallography Open Database"}, "ground_state": {"method": "r²SCAN+rVV10", "program": "dft", "energy_above_hull_meV_per_atom": 227, "magnetic_order": "none"}, "notes_on_the_results": {"notes": ["Among the atoms of Br, Vzz lies along 2 different directions.", "By Löwdin's projections, Br's p orbital along the axis of Vzz holds 1.19 electrons, and the two across it 1.93 each on average. These counts move charge from anions to cations, so they compare only between sites with like neighbours, and to about 0.03 electron. In our tests such counts followed large changes of a gradient, but not always those of about 10%.", "Where the asymmetry is near 1, Vzz's sign and axis say little.", "The remaining notes are on the crystal's structure and ground state.", "Its volume ends 6% smaller than in the measured structure from which it began. The calculation leaves out thermal and zero-point expansion."]}, "run_times": {"this_property": ["r²SCAN+rVV10 single point with electric field gradients (70 atoms, 60 k-points): 19 s on 16 vCPUs (AMD EPYC).", "r²SCAN+rVV10 single point (70 atoms, 60 k-points): 73 s on 16 vCPUs (Intel Xeon).", "Together these used 25 vCPU-minutes."]}}